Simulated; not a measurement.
{"formula": "PdIn", "space_group": "Pm-3m", "property": "sound speeds, the Debye temperature, and rough estimates of the thermal conductivity", "method": {"name": "Christoffel's equation for sound, starting from the crystal as relaxed in PBEsol", "program": "dft", "run_in": "PBEsol", "by_quantity": ["Debye temperature, longitudinal speed of sound, transverse speed of sound: PBEsol, from the elastic constants"], "in_general": "The elastic constants, from strained cells in the ground state's own method, give the speeds and the Debye temperature. Cahill's model gives the conductivity of a glass, and Slack's formula a rough one for the crystal, with no scattering calculated and the anharmonicity guessed from Poisson's ratio. In our test on 51 measured crystals, with r²SCAN's elastic constants, Slack's was typically off by a factor of 2.6, either way. The ground state's own program gives the stresses. Our own scripts fit the elastic constants to them, and apply the published formulas."}, "values": {"longitudinal_sound_speed_of_a_polycrystal_in_km/s": 4.14, "shear_sound_speed_of_a_polycrystal_in_km/s": 1.8, "Debye_mean_of_the_sound_speeds_in_km/s": 1.98, "highest_sound_speed_in_any_direction_in_km/s": 4.49, "lowest_sound_speed_in_any_direction_in_km/s": 1.2, "acoustic_impedance_of_a_polycrystal_in_MRayl": 44.4, "Debye_temperature_from_the_elastic_constants_in_K": 229, "least_lattice_thermal_conductivity_at_300_K_by_Cahill's_model_in_W/(m_K)": 0.61, "lattice_thermal_conductivity_at_300_K_by_Slack's_formula_in_W/(m_K)": null}, "structure": {"cell": {"a": 3.247}, "sites": [["Pd", "1a", 0, 0, 0], ["In", "1b", 0.5, 0.5, 0.5]], "relaxed_in": "PBEsol", "starting_structure": "a calculated one from the Materials Project"}, "notes_on_the_results": {"notes": ["Sound, from the elastic constants by the DFT code's PBEsol: in a polycrystal 4.14 km/s lengthwise and 1.80 in shear, from a bulk modulus of 138 GPa, a shear modulus of 34.6 GPa and a density of 10.73 g/cm³. Its acoustic impedance is 44.4 MRayl.", "The three waves' speeds in km/s are 3.84, 2.35 and 2.35 along a. Over all directions they range from 1.20 to 4.49.", "Debye temperature: 229 K, from a mean speed of 1.98 km/s, which is over the single crystal's directions and weights the slowest waves most.", "Cahill's model gives 0.61 W/(m K) at 300 K for the conductivity that its lattice would have as a glass, which is roughly the least that it could have.", "In PBEsol it is a metal, whose electrons carry and scatter heat, so Slack's estimate is left out."]}, "run_times": {"this_calculation": ["PBEsol relaxation in a fixed cell for the elastic constants, 2 runs (2 atoms, 25×25×25 k-mesh, 1 step): 4 to 8 s each on 16 vCPUs."]}}